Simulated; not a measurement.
{"material": "amorphous Sb₃₄Ge₁₁Se₅₅", "family": "infrared chalcogenide glasses", "design": {"base": "Se", "second": "Sb", "second_percent": 34, "third": "Ge", "third_percent": 11, "fourth": null, "fourth_percent": 0}, "nominal_atomic_percent": {"Ge": 11.0, "Sb": 34.0, "Se": 55.0}, "method": "One cell of this glass, which learned potentials quenched from the melt and DFT then relaxed. One cell's values scatter about the glass's. The melts were cooled under a load, which was chosen to bring six trial glasses near their measured densities. So fast a quench leaves more disorder than a real glass has, and the composition may really crystallise or unmix. VASP then calculated the cells in r²SCAN+rVV10 at one k-point, without spin. A cell counts as relaxed if no force is over 0.15 eV/Å. A learned potential proposes how the ions follow a strain or a field, and directions in which it slides are pinned. That can leave one cell's modulus a fifth too high. The moduli are Voigt's averages, an upper bound. Neighbours are counted within 0.4 Å of the sum of their covalent radii but not across four-membered rings, and their means are over the atoms. The mean bond length averages each kind of bond's median. The formation energy is from the elements' crystals and molecules, whose runs had their own cutoff and k-meshes, with no correction. The electrons' responses are plain r²SCAN's. The spectrum is of independent electrons on a finer mesh, with the empty bands raised by HSE06's shift. Tauc's line is fitted where α is 100,000 to 400,000 per cm. The index is at 1550 nm, from that spectrum alone. The index leaves out the defects' absorption, below the Tauc gap or under 0.25 eV in r²SCAN. A nearly gapless cell's index can be a fifth from the others'.", "check_against_measurements": {"summary": "Against measurements on chalcogenide films and glasses, this method's mean error, and its root-mean-square error in a change, were: density 3% low and 4% (32 cases, and 1 with no value); Young's modulus 14% low and 20% (32 cases); index 7% high and 11% (18 cases); dielectric constant κ 4% high and 24% (8 cases, and 2 with no value); Tauc gap 22% low and 29% (27 cases). Over amorphous materials of all sorts, they were 1% high and 2% for 50 bond lengths, and 1% high and 13% for 53 coordination numbers. Between like materials the Tauc gap did no better than predicting no change. There were too few cases to judge dielectric constant κ. No formation energy or thermal conductivity was compared.", "properties": {"density": {"bar": "met", "least_change_taken_as_resolved": "10%"}, "Young's modulus": {"bar": "missed, with an error in a change of 20%, against a bar of 13% and 44% for predicting no change", "least_change_taken_as_resolved": "22%"}, "refractive index": {"bar": "missed, with an error in a change of 11%, against a bar of 3.5% and 22% for predicting no change", "least_change_taken_as_resolved": "13%"}, "mean bond length": {"bar": "missed, with an error in a change of 2.7% among films, against a bar of 2% and 22% for predicting no change", "least_change_taken_as_resolved": "4%"}, "mean coordination number": {"bar": "missed, with an error in a change of 13% (15% among films), against a bar of 10% and 69% for predicting no change", "least_change_taken_as_resolved": "17%"}}, "failed": {"Tauc gap, between like materials": "an error in a change of 29%, against a bar of 9% and 24% for predicting no change"}}, "atoms_in_the_cell": {"Ge": 11, "Sb": 34, "Se": 55}, "density_g_per_cm3": 5.071, "youngs_modulus_gpa": 21.847, "mean_coordination": 2.7, "mean_bond_length_angstrom": 2.606, "formation_energy_ev_per_atom": -0.159, "static_dielectric_constant": 26.32, "refractive_index": 3.404, "tauc_gap_ev": 1.075, "bulk_modulus_gpa": 18.038, "shear_modulus_gpa": 8.415, "electronic_dielectric_constant": 10.78, "hse06_gap_between_levels_at_gamma_ev": 1.238, "failures": [], "structure_from_the_learned_potential": {"cubic_cell_side_angstrom": 14.377, "positions_angstrom": {"Ge": [[2.19, 4.802, 7.719], [0.894, 1.835, 2.069], [0.084, 1.767, 10.205], [14.229, 4.511, 4.665], [4.085, 5.884, 10.747], [2.211, 12.91, 9.745], [7.161, 6.918, 5.449], [12.717, 1.637, 7.029], [10.828, 6.376, 13.033], [4.298, 12.269, 12.922], [11.049, 6.14, 9.621]], "Sb": [[4.803, 9.83, 8.265], [6.99, 4.277, 12.28], [7.004, 3.909, 2.916], [0.277, 4.437, 9.637], [11.627, 9.826, 9.141], [5.434, 8.678, 13.342], [0.118, 12.145, 8.22], [14.033, 11.454, 4.416], [8.247, 12.098, 13.78], [8.494, 0.063, 4.062], [6.12, 0.555, 10.297], [13.241, 8.594, 7.084], [11.463, 11.217, 1.629], [11.693, 12.622, 12.47], [9.262, 14.213, 8.221], [13.852, 5.876, 0.467], [9.229, 10.886, 5.8], [4.737, 12.34, 4.844], [9.784, 2.371, 10.437], [7.492, 7.407, 8.113], [7.249, 9.863, 3.091], [4.724, 8.261, 2.67], [5.711, 3.995, 8.209], [2.306, 0.844, 13.009], [7.315, 12.966, 6.257], [1.616, 11.029, 0.995], [10.451, 5.203, 2.379], [5.057, 0.723, 2.19], [12.927, 1.023, 3.347], [4.65, 12.672, 8.707], [10.367, 4.578, 6.687], [2.631, 8.679, 12.483], [11.217, 2.787, 12.987], [2.819, 4.756, 2.11]], "Se": [[2.414, 2.739, 3.713], [13.48, 13.009, 2.271], [13.29, 7.428, 9.439], [13.867, 1.222, 12.445], [13.252, 3.928, 7.48], [8.014, 13.159, 10.236], [11.736, 5.743, 4.74], [7.416, 9.951, 8.541], [1.933, 14.306, 1.031], [6.075, 7.06, 11.293], [6.773, 1.619, 7.968], [3.666, 3.133, 6.88], [4.284, 11.193, 0.696], [2.057, 10.846, 3.567], [12.685, 0.516, 9.118], [1.406, 3.462, 0.273], [7.886, 1.696, 12.141], [9.312, 4.688, 13.858], [12.831, 9.496, 3.283], [10.799, 12.084, 7.645], [3.586, 6.603, 8.552], [14.291, 0.628, 5.536], [6.081, 1.919, 4.351], [4.786, 9.883, 5.669], [5.494, 11.122, 11.335], [1.282, 6.098, 5.946], [13.525, 11.111, 10.379], [2.269, 0.918, 9.664], [4.613, 3.534, 10.706], [8.638, 7.741, 3.775], [10.027, 7.407, 7.555], [9.775, 10.914, 12.028], [11.76, 7.573, 0.481], [5.604, 2.908, 0.835], [7.845, 4.585, 5.754], [5.04, 0.083, 13.338], [7.114, 13.458, 2.079], [13.073, 10.913, 13.803], [1.615, 8.456, 0.469], [12.473, 3.894, 1.452], [8.409, 4.582, 10.097], [0.644, 6.256, 2.872], [1.117, 9.923, 7.23], [12.536, 4.897, 12.146], [3.248, 13.46, 6.572], [10.357, 12.446, 4.022], [9.379, 2.831, 2.629], [2.325, 6.064, 12.274], [1.934, 12.567, 12.222], [8.588, 9.85, 0.808], [5.48, 6.716, 0.732], [10.682, 1.899, 5.893], [10.02, 7.679, 11.308], [4.984, 6.452, 4.549], [10.272, 13.593, 0.216]]}}, "structure_relaxed_by_dft": {"cubic_cell_side_angstrom": 14.485, "positions_angstrom": {"Ge": [[2.265, 5.06, 7.631], [0.698, 1.845, 2.086], [0.159, 1.983, 10.215], [0.544, 4.36, 4.318], [4.158, 6.196, 10.573], [2.303, 13.009, 9.822], [7.401, 7.059, 5.367], [12.871, 1.896, 7.018], [10.873, 6.112, 13.398], [4.185, 12.352, 13.155], [10.75, 6.115, 9.994]], "Sb": [[4.844, 10.166, 8.53], [7.264, 4.488, 12.184], [7.46, 3.82, 2.71], [0.292, 4.715, 9.549], [11.765, 9.732, 9.5], [5.021, 8.968, 13.287], [0.005, 12.346, 8.525], [14.409, 11.524, 4.71], [8.366, 12.405, 13.989], [8.307, 0.536, 4.287], [6.125, 0.857, 10.322], [13.281, 8.631, 7.289], [11.26, 11.479, 2.494], [12.114, 12.476, 13.358], [9.303, 14.391, 8.563], [0.076, 4.061, 0.57], [9.267, 11.406, 6.083], [4.832, 11.882, 4.771], [10.231, 2.171, 10.274], [7.448, 7.535, 8.106], [7.039, 9.879, 2.796], [4.63, 8.068, 2.591], [5.662, 4.137, 8.098], [2.571, 1.082, 13.259], [6.95, 13.151, 6.256], [1.055, 10.879, 0.81], [10.652, 5.365, 2.505], [5.101, 0.792, 2.22], [12.986, 0.918, 3.488], [4.748, 13.047, 8.365], [10.647, 4.87, 6.589], [2.287, 8.919, 12.147], [11.55, 2.361, 12.926], [3.757, 4.409, 1.86]], "Se": [[2.396, 2.477, 3.65], [13.474, 12.966, 2.415], [13.436, 7.542, 9.674], [13.987, 1.357, 12.465], [13.595, 4.15, 7.275], [7.657, 13.243, 10.205], [11.898, 6.148, 4.663], [7.455, 10.105, 8.535], [1.652, 14.469, 0.925], [6.022, 7.43, 11.318], [6.953, 1.858, 8.063], [3.555, 3.182, 6.92], [3.993, 11.221, 0.718], [1.554, 10.104, 3.262], [12.768, 0.833, 9.149], [2.871, 3.603, 13.987], [8.039, 1.891, 11.94], [9.248, 4.485, 14.032], [12.377, 9.956, 4.481], [10.778, 12.24, 8.1], [3.746, 6.86, 8.325], [14.417, 0.704, 5.695], [5.934, 2.253, 4.293], [4.567, 9.61, 5.995], [5.659, 11.161, 11.767], [1.574, 6.18, 5.664], [13.67, 11.148, 10.635], [2.209, 0.938, 9.617], [4.59, 3.84, 10.531], [8.776, 8.178, 3.735], [10.007, 7.608, 7.925], [10.032, 11.503, 12.164], [11.765, 7.104, 0.883], [5.958, 2.801, 0.726], [8.199, 4.73, 5.613], [5.058, 0.056, 13.534], [7.166, 13.649, 2.345], [12.685, 10.335, 0.26], [1.315, 8.431, 0.001], [12.327, 3.46, 1.908], [8.375, 4.953, 9.93], [1.237, 5.719, 2.246], [0.94, 10.157, 7.245], [12.502, 4.711, 12.248], [3.199, 13.279, 6.272], [10.428, 13.241, 4.513], [9.372, 2.201, 2.354], [2.218, 6.32, 11.878], [1.959, 12.54, 12.243], [8.423, 9.99, 0.576], [5.062, 6.53, 0.555], [10.794, 2.205, 5.957], [10.199, 7.724, 11.859], [5.291, 6.34, 4.422], [10.441, 13.66, 0.614]]}}, "run_times": ["melt and quench on a learned NEP in LAMMPS, and an anneal on PET-MAD-S 1.6, 6 runs (100 atoms): 1,097 to 1,552 s each on 4 vCPUs (AMD EPYC).", "r²SCAN+rVV10 relaxation in VASP, 6 runs (100 atoms): 1,057 to 2,358 s each on 16 vCPUs (AMD EPYC).", "r²SCAN response to a field in VASP, 4 runs (100 atoms): 2,224 to 4,749 s each on 16 vCPUs (AMD EPYC).", "r²SCAN+rVV10 force constants in VASP, 4 runs (100 atoms): 661 to 896 s each on 16 vCPUs (AMD EPYC, Intel Xeon).", "r²SCAN+rVV10 elastic constants in VASP, 6 runs (100 atoms): 673 to 1,803 s each on 16 vCPUs (AMD EPYC, Intel Xeon).", "HSE06 levels in VASP, 4 runs (100 atoms): 174 to 258 s each on 16 vCPUs (AMD EPYC, Intel Xeon).", "r²SCAN optical spectrum in VASP, 4 runs (100 atoms): 590 to 813 s each on 16 vCPUs (AMD EPYC)."]}